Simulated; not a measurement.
{"title": "On fluorinated monoclinic ZrO₂(-111), with 18.0 F per nm², SiHCl(CH₃)₂ hands one Cl to one Zr atom, and leaves with one of the surface's halogen atoms", "sort": "barrier of a ligand exchange", "process": "A model of a step in thermal atomic layer etching. Materials and reagents are varied systematically, so this pair needn't be a known or workable etch.", "equation": "F* + SiHCl(CH₃)₂ → Cl* + SiHF(CH₃)₂", "notation": "A star marks what is bound to the surface. Each gas is the one written molecule, though some would condense or form dimers, as those of Al and Ga do strongly.", "surface": "fluorinated monoclinic ZrO₂(-111), with 18.0 F per nm². The reacting atom is one of the top Zr atoms, chosen for its bonds to F. It starts with 5 F and 3 O as neighbours, of which 1 F is terminal. Only paths that hand the ligand to that atom were searched.", "series": [{"series": "On fluorides and fluorinated surfaces, SiHCl(CH₃)₂ hands one Cl to a metal atom, and leaves with one of the surface's halogen atoms", "what_changes": "the surface", "here": "fluorinated monoclinic ZrO₂(-111), with 18.0 F per nm²"}, {"series": "On fluorinated monoclinic ZrO₂(-111), with 18.0 F per nm², a reagent hands one Cl to one Zr atom, and leaves with one of the surface's halogen atoms", "what_changes": "the reagent", "here": "SiHCl(CH₃)₂"}, {"series": "On fluorinated monoclinic ZrO₂(-111), with 18.0 F per nm², a compound of Si hands one Cl to one Zr atom, and leaves with one of the surface's halogen atoms", "what_changes": "the ligands that stay", "here": "SiHCl(CH₃)₂"}], "method": {"slab": "The slab was cut from the bulk crystal, with 3 trilayers, of which the lowest is held. Some of the top layer's O were each exchanged for two F, at places that were sought with the learned potential PET-MAD and ranked in r²SCAN+rVV10. That layer is an oxyfluoride, with about a quarter of the F below the surface. Its back has the same ending, which is held too. For this record DFT relaxed all but the 48 held atoms of the slab's 132 (Zr₃₆O₄₈F₄₈), in a periodic cell of 11.97 by 12.18 Å at 114° (1.33 nm²) that is 27.5 Å high.", "dft": "Plane-wave PAW DFT, with a cutoff of 570 eV (around which the plane waves fade out), the Γ point alone, Gaussian smearing of 0.02 eV and a dipole correction. Each gas is one molecule in a box, at the same cutoff. Structures were converged on r²SCAN+rVV10's own forces, to 0.03 eV/Å unless a doubt says otherwise, by our optimiser, in which a learned potential only chooses the next point. Each energy is then a single point with a search for lower electronic states, magnetic ones included. The values in HSE06-D3(BJ), rev-vdW-DF2, RPBE and ωB97M-V are such single points on r²SCAN+rVV10's structures, and not those methods' own minima or saddles. RPBE has no dispersion term, so can put a state that dispersion binds, as it does a large adsorbed molecule, far too high.", "search": "Paths were searched with the potential PET-MAD (PET-MAD-S 1.6, learned from r²SCAN without spin), with D3(BJ) added. From 15 choices of reacting atoms it relaxed 224 poses with the bonds half made, tried to climb from 35 of them to saddles, and drove the bonds from 20 other starts, and found 30 paths, repeats included. The choices were of these sorts: Si goes to a terminal F of the same Zr atom; Si goes to a terminal F that isn't bonded to that Zr atom; Si goes to a bridging F of the same Zr atom; Si goes to a bridging F that isn't bonded to that Zr atom. 6 of the lowest paths were then tried in the DFT run that gave the path that was first chosen. Each saddle has a negative curvature in DFT, and was followed down on both sides. A lower path, or another reaction altogether, may exist. Any barrier between the gas and the path's start wasn't searched for in DFT. Where a path's products lie above its saddle, it was ranked mostly by their energy in the potential. The potential also searched for deeper bound states, from about 30 starts in which the ligand had already passed. In r²SCAN+rVV10, none had a rise to the products over 0.1 eV above the path's largest.", "zero_point_terms": "They are harmonic, from the vibrations of 13 atoms at and around the reacting bonds, with all the others held.", "warnings": "The optimiser's points go through the program's interface for dynamics, which can warn of a trajectory's energy whenever the search jumps to an unrelated structure. A real change of electronic state at a given structure shows against its single point, and is then listed as a doubt."}, "known_errors": ["This sort missed our check against the temperatures at which chlorosilanes begin to exchange Cl for F on fluoride powders, which tests only an order. Over 14 cases, the path's highest point over the free reagent in r²SCAN+rVV10 put 16 of 22 like pairs (73%) in the measured order, where the mark was 75% and chance gives 50%. No other reagent or sort of surface was tested. Si(CH₃)₄, which doesn't react, lay above SiCl₄ on 5 of the 5 fluorides that have both values, where the mark was 5 of 6. No single step's measured barrier was found.", "A search with twice the effort and another seed led DFT to a highest saddle or a product over 0.1 eV lower in 8 of 28 repeated cases (by up to 1.19 eV), and to another sort of outcome in 3. On bare oxides alone, it found a lower one in 4 of 7. A finer k-mesh changed 14 cases' energies by 0.003 eV on average (0.4% of their mean size), and by at most 0.01.", "Molecules and crystals passed our check of the changes between like cases, against measured or tabulated enthalpies, which include the vibrations that these energies lack. r²SCAN+rVV10's mean errors, with their shares of the enthalpies' mean size, were 0.17 eV (5%) for 19 sublimations of halides, 0.10 eV (9%) for 13 gaseous dimers and adducts, 0.31 eV (33%) for 9 gas reactions that each exchange two to four F for Cl (half of it from InF₃ alone) and 0.33 eV (35%) for 4 reactions that form gaseous acetylacetonates. In the first two groups its values mostly lie above the enthalpies. On r²SCAN+rVV10's structures the four shares were 4, 8, 50 and 52% in HSE06-D3(BJ); 11, 10, 39 and 46% in rev-vdW-DF2; 43, 42, 41 and 53% in RPBE; 4, 5, 35 and 24% in ωB97M-V.", "Energies are electronic ones, extrapolated to no smearing, with no zero-point, thermal or entropy terms and no spin–orbit coupling. They hold for this slab and coverage, and the slab's size wasn't varied for this case."], "doubts": ["Some of these results are doubtful; see the notes after them."], "reacting_bonds": {"site_and_mechanism": "Si goes to a terminal F of the same Zr atom", "bonds_to_form": ["Cl135–Zr112", "Si133–F131"], "bonds_to_break": ["Si133–Cl135"], "bonds_free_to_break_or_stay": ["F131–Zr112"]}, "outcome": "One saddle was found on the path. The step's largest rise is from the adsorbed complex to the products apart. ", "values": [{"quantity": "barrier", "definition": "The energy of the saddle less that of the adsorbed complex. The path itself starts 0.19 eV above the latter, and no barrier between those two was calculated.", "eV": {"r²SCAN+rVV10": 1.09, "HSE06-D3(BJ)": 1.15, "rev-vdW-DF2": 1.04, "RPBE": 1.13, "ωB97M-V": 1.09}, "agreement": "The slab's 4 methods with dispersion span 0.11 eV, or 10% of r²SCAN+rVV10's value.", "zero_point_term_to_add_eV": {"r²SCAN+rVV10": -0.01}}, {"quantity": "saddle's energy from the gas", "definition": "The energy of the saddle less that of the reactants apart. It's negative where the saddle lies below the gas's level.", "eV": {"r²SCAN+rVV10": 0.43, "HSE06-D3(BJ)": 0.37, "rev-vdW-DF2": 0.52, "RPBE": 1.55, "ωB97M-V": 0.4}, "agreement": "The slab's 4 methods with dispersion agree on the sign, and span 0.15 eV, or 35% of r²SCAN+rVV10's value. RPBE, without dispersion, has the same sign as r²SCAN+rVV10.", "zero_point_term_to_add_eV": {"r²SCAN+rVV10": 0.03}}, {"quantity": "reverse barrier", "definition": "The energy of the saddle less that of the path's end.", "eV": {"r²SCAN+rVV10": 0.93, "HSE06-D3(BJ)": 0.95, "rev-vdW-DF2": 0.82, "RPBE": 0.64, "ωB97M-V": 0.98}, "agreement": "The slab's 4 methods with dispersion span 0.16 eV, or 17% of r²SCAN+rVV10's value.", "zero_point_term_to_add_eV": {"r²SCAN+rVV10": -0.01}}, {"quantity": "largest rise", "definition": "Each method's own largest rise from one state to a later one, between the reactants and the products, among the states that it calculated. In r²SCAN+rVV10 it's from the adsorbed complex to the products apart.", "eV": {"r²SCAN+rVV10": 1.47, "HSE06-D3(BJ)": 1.52, "rev-vdW-DF2": 1.34, "RPBE": 1.55, "ωB97M-V": 1.48}, "agreement": "The slab's 4 methods with dispersion span 0.18 eV, or 12% of r²SCAN+rVV10's value.", "zero_point_term_to_add_eV": {"r²SCAN+rVV10": -0.04}}, {"quantity": "adsorption energy", "definition": "The energy of the adsorbed complex less that of the reactants apart. It's negative where the gas binds, before it reacts. Only places near the reacting sites were searched.", "eV": {"r²SCAN+rVV10": -0.66, "HSE06-D3(BJ)": -0.78, "rev-vdW-DF2": -0.52, "RPBE": 0.42, "ωB97M-V": -0.69}, "agreement": "The slab's 4 methods with dispersion agree on the sign, and span 0.26 eV, or 39% of r²SCAN+rVV10's value. RPBE, without dispersion, has the opposite sign to r²SCAN+rVV10.", "zero_point_term_to_add_eV": {"r²SCAN+rVV10": 0.04}}, {"quantity": "reaction energy", "definition": "The energy of the products apart less that of the reactants apart. It's negative where the step releases energy. The surface after was relaxed from this path's end, and may not be in its lowest form.", "eV": {"r²SCAN+rVV10": 0.81, "HSE06-D3(BJ)": 0.74, "rev-vdW-DF2": 0.82, "RPBE": 1.17, "ωB97M-V": 0.8}, "agreement": "The slab's 4 methods with dispersion agree on the sign, and span 0.08 eV, or 10% of r²SCAN+rVV10's value. RPBE, without dispersion, has the same sign as r²SCAN+rVV10.", "zero_point_term_to_add_eV": {"r²SCAN+rVV10": 0.0}}, {"quantity": "reaction energy before anything leaves", "definition": "The energy of the path's end less that of the reactants apart.", "eV": {"r²SCAN+rVV10": -0.5, "HSE06-D3(BJ)": -0.58, "rev-vdW-DF2": -0.31, "RPBE": 0.91, "ωB97M-V": -0.57}, "agreement": "The slab's 4 methods with dispersion agree on the sign, and span 0.27 eV, or 54% of r²SCAN+rVV10's value. RPBE, without dispersion, has the opposite sign to r²SCAN+rVV10.", "zero_point_term_to_add_eV": {"r²SCAN+rVV10": 0.04}}, {"quantity": "desorption energy of what leaves", "definition": "The energy of the products apart less that of the path's end. It includes the surface's relaxation afterwards, and no barrier to it was searched for.", "eV": {"r²SCAN+rVV10": 1.31, "HSE06-D3(BJ)": 1.32, "rev-vdW-DF2": 1.12, "RPBE": 0.25, "ωB97M-V": 1.37}, "agreement": "The slab's 4 methods with dispersion agree on the sign, and span 0.25 eV, or 19% of r²SCAN+rVV10's value. RPBE, without dispersion, has the same sign as r²SCAN+rVV10.", "zero_point_term_to_add_eV": {"r²SCAN+rVV10": -0.04}}, {"quantity": "reaction energy once the surface has settled", "definition": "The same equation's energy, with the surface after in the lowest form that a separate search found for the ligand on that atom. It was relaxed by DFT, at a cutoff of 570 eV throughout, and no path to it was calculated. This record's doubts don't cover that form.", "eV": {"r²SCAN+rVV10": 0.01, "rev-vdW-DF2": 0.04, "RPBE": 0.22, "HSE06-D3(BJ)": -0.02, "ωB97M-V": 0.02}, "agreement": "The slab's 4 methods with dispersion lie on both sides of zero, and span 0.06 eV."}], "rate_constants": {"about": "log₁₀ of rates in s⁻¹ over one saddle at one site, by harmonic transition-state theory. Each takes its method's energies, and r²SCAN+rVV10's quantum vibrations of the atoms that the zero-point terms cover, with those under 50 cm⁻¹ raised to that. The spread is that of the methods with dispersion. It isn't the whole error, since tunnelling, other paths, anharmonic motion and the other atoms' entropy are left out. None is given where a barrier is too low for the theory, or from a molecule that the method binds by under 3kT. They haven't been checked against measurements, and aren't rates of growth or etching.", "tables": [{"of": "From the gas over the saddle. It's for a free site and an ideal gas at 1 Torr, and holds while adsorbed molecules mostly desorb again. None is given where they would mostly fill the site. The products lie above this saddle, so the whole step can be far slower.", "rates": [{"celsius": 150, "log10_per_second": {"r²SCAN+rVV10": -6.0, "HSE06-D3(BJ)": -5.2, "rev-vdW-DF2": -6.9, "RPBE": -19.2, "ωB97M-V": -5.6}, "spread_in_decades": 1.7}, {"celsius": 250, "log10_per_second": {"r²SCAN+rVV10": -4.8, "HSE06-D3(BJ)": -4.2, "rev-vdW-DF2": -5.6, "RPBE": -15.5, "ωB97M-V": -4.5}, "spread_in_decades": 1.4}, {"celsius": 350, "log10_per_second": {"r²SCAN+rVV10": -4.0, "HSE06-D3(BJ)": -3.4, "rev-vdW-DF2": -4.6, "RPBE": -13.0, "ωB97M-V": -3.8}, "spread_in_decades": 1.2}]}, {"of": "From the adsorbed complex over the saddle. The molecule can desorb instead, so this doesn't rank gases by how readily they react. The products lie above this saddle, so the whole step can be far slower.", "rates": [{"celsius": 150, "log10_per_second": {"r²SCAN+rVV10": -0.8, "HSE06-D3(BJ)": -1.4, "rev-vdW-DF2": -0.1, "RPBE": null, "ωB97M-V": -0.8}, "spread_in_decades": 1.3}, {"celsius": 250, "log10_per_second": {"r²SCAN+rVV10": 1.7, "HSE06-D3(BJ)": 1.2, "rev-vdW-DF2": 2.2, "RPBE": null, "ωB97M-V": 1.7}, "spread_in_decades": 1.0}, {"celsius": 350, "log10_per_second": {"r²SCAN+rVV10": 3.4, "HSE06-D3(BJ)": 2.9, "rev-vdW-DF2": 3.8, "RPBE": null, "ωB97M-V": 3.4}, "spread_in_decades": 0.9}]}, {"of": "Backwards from the path's end over the saddle. The molecule can desorb instead, so this doesn't rank gases by how readily they react.", "rates": [{"celsius": 150, "log10_per_second": {"r²SCAN+rVV10": 1.5, "HSE06-D3(BJ)": 1.4, "rev-vdW-DF2": 2.8, "RPBE": 5.1, "ωB97M-V": 1.0}, "spread_in_decades": 1.8}, {"celsius": 250, "log10_per_second": {"r²SCAN+rVV10": 3.6, "HSE06-D3(BJ)": 3.5, "rev-vdW-DF2": 4.7, "RPBE": 6.5, "ωB97M-V": 3.2}, "spread_in_decades": 1.5}, {"celsius": 350, "log10_per_second": {"r²SCAN+rVV10": 5.1, "HSE06-D3(BJ)": 4.9, "rev-vdW-DF2": 5.9, "RPBE": 7.5, "ωB97M-V": 4.7}, "spread_in_decades": 1.2}]}]}, "states": {"about": "All of these are r²SCAN+rVV10's, unless a key names another method. An atom's number is its place in the cell, and a bonded neighbour is any atom within about 1.3 times the sum of the covalent radii, which at a saddle can be a mere contact. Energies count from the surface before the step, with any arriving gas far away. An imaginary wavenumber is from DFT's curvature along a direction that the optimiser's model gave, so its size is a lower limit. A slab's gap and edges are those of the whole thin slab at its k-points, surface states and underside included, so they aren't the material's own. Where a molecule has no bound empty level, its LUMO is a state of its box. The dipole is the whole cell's, and is positive where its positive end is on top.", "in_order": [{"state": "the surface before the step", "is": "a minimum", "lengths_Å": {"F131–Zr112": 1.89}, "bonded_neighbours_Å": {"Zr112": "F131 1.89, F102 2.20, F118 2.23, F121 2.33, F117 2.41, O109 2.03, O88 2.17, O86 2.19", "F131": "Zr112 1.89"}, "bader_charges_e": {"Zr112": 2.78, "F131": -0.65}, "gap_eV": {"r²SCAN+rVV10": 4.72, "HSE06-D3(BJ)": 5.87}, "band_edges_from_the_vacuum_eV": {"r²SCAN+rVV10": {"highest_filled": -9.63, "lowest_empty": -4.91}, "HSE06-D3(BJ)": {"highest_filled": -10.51, "lowest_empty": -4.64}}, "dipole_e_Å": 0.02}, {"state": "the arriving gas", "is": "a molecule of SiC₂H₇Cl", "lengths_Å": {"Si133–Cl135": 2.07}, "bonded_neighbours_Å": {"Si133": "H134 1.48, C136 1.86, C140 1.86, Cl135 2.07", "Cl135": "Si133 2.07"}, "bader_charges_e": {"Si133": 2.92, "Cl135": -0.8}, "homo_lumo_gap_eV": {"r²SCAN+rVV10": 7.35, "HSE06-D3(BJ)": 7.63}}, {"state": "the adsorbed complex", "is": "a minimum off the path, the lowest that was found with the gas whole, which may lie at another site", "energy_eV": -0.66, "lengths_Å": {"Si133–Cl135": 2.05, "H134–Zr103": 2.23, "Si133–Zr103": 3.71}, "bonded_neighbours_Å": {"Zr103": "O109 1.97, O82 2.02, O91 2.27, F124 2.05, F115 2.08, F94 2.16, F100 2.39, H134 2.23", "Si133": "H134 1.51, C140 1.84, C136 1.84, Cl135 2.05", "H134": "Si133 1.51, Zr103 2.23", "Cl135": "Si133 2.05"}, "bader_charges_e": {"Zr103": 2.72, "Si133": 2.92, "H134": -0.7, "Cl135": -0.78, "sum over the atoms from the gas": 0.11}, "gap_eV": {"r²SCAN+rVV10": 3.47, "HSE06-D3(BJ)": 4.37}, "dipole_e_Å": 0.38, "other_bonds_since_the_reactants": "Zr103–H134 formed"}, {"state": "the path's start", "is": "a minimum", "energy_eV": -0.47, "lengths_Å": {"Cl135–Zr112": 4.06, "Si133–F131": 4.1, "Si133–Cl135": 2.1, "F131–Zr112": 1.89}}, {"state": "the saddle", "is": "a saddle", "energy_eV": 0.43, "lengths_Å": {"Cl135–Zr112": 2.63, "Si133–F131": 1.89, "Si133–Cl135": 2.51, "F131–Zr112": 2.08}, "angles_deg": {"Si133–Cl135–Zr112": 89, "F131–Zr112–Cl135": 66, "Cl135–Si133–F131": 71, "Zr112–F131–Si133": 132}, "imaginary_wavenumber_per_cm": 170, "bonded_neighbours_Å": {"Zr112": "O109 2.05, O86 2.25, O88 2.26, F131 2.08, F118 2.18, F121 2.27, F102 2.28, F117 2.45, Cl135 2.63", "F131": "Si133 1.89, Zr112 2.08", "Si133": "H134 1.49, C136 1.85, C140 1.85, F131 1.89, Cl135 2.51", "Cl135": "Si133 2.51, Zr112 2.63"}, "bader_charges_e": {"Zr112": 2.76, "F131": -0.81, "Si133": 2.92, "Cl135": -0.63}, "gap_eV": {"r²SCAN+rVV10": 2.95, "HSE06-D3(BJ)": 3.82}, "dipole_e_Å": 0.31, "other_bonds_since_the_reactants": "Zr108–F126 parted"}, {"state": "the path's end", "is": "a minimum", "energy_eV": -0.5, "lengths_Å": {"Cl135–Zr112": 2.7, "Si133–F131": 1.69, "Si133–Cl135": 3.83, "F131–Zr112": 2.2}, "bonded_neighbours_Å": {"Zr112": "O109 2.06, O86 2.12, O88 2.14, F131 2.20, F118 2.21, F121 2.22, F102 2.26, F117 2.58, Cl135 2.70", "F131": "Si133 1.69, Zr112 2.20", "Si133": "H134 1.48, F131 1.69, C140 1.84, C136 1.84", "Cl135": "Zr103 2.63, Zr112 2.70"}, "bader_charges_e": {"Zr112": 2.76, "F131": -0.86, "Si133": 3.0, "Cl135": -0.62}, "gap_eV": {"r²SCAN+rVV10": 4.09, "HSE06-D3(BJ)": 5.1}, "dipole_e_Å": 0.72, "other_bonds_since_the_reactants": "Zr103–Cl135 formed, and Zr108–F126 parted"}, {"state": "the surface after the step", "is": "a minimum", "lengths_Å": {"Cl135–Zr112": 2.6}, "bonded_neighbours_Å": {"Zr112": "O109 2.04, O86 2.07, O88 2.09, F118 2.21, F102 2.26, F121 2.26, F117 2.45, Cl135 2.60", "Cl135": "Zr112 2.60, Zr103 2.75"}, "bader_charges_e": {"Zr112": 2.72, "Cl135": -0.62}, "gap_eV": {"r²SCAN+rVV10": 4.06, "HSE06-D3(BJ)": 5.09}, "band_edges_from_the_vacuum_eV": {"r²SCAN+rVV10": {"highest_filled": -8.93, "lowest_empty": -4.87}, "HSE06-D3(BJ)": {"highest_filled": -9.66, "lowest_empty": -4.57}}, "dipole_e_Å": 0.1, "other_bonds_since_the_reactants": "Zr103–Cl135 formed, and Zr108–F126 parted"}, {"state": "the leaving gas", "is": "a molecule of SiC₂H₇F", "lengths_Å": {"Si133–F131": 1.61}, "bonded_neighbours_Å": {"F131": "Si133 1.61", "Si133": "H134 1.49, F131 1.61, C140 1.85, C136 1.85"}, "bader_charges_e": {"F131": -0.88, "Si133": 3.03}, "homo_lumo_gap_eV": {"r²SCAN+rVV10": 7.65, "HSE06-D3(BJ)": 7.99}}]}, "structures": {"about": "Positions in Å of the reacting groups and the atoms that hold them, with the vacuum along +z. The minima and saddles are r²SCAN+rVV10's. The slab is periodic in its plane, so two bonded atoms may be printed a cell apart.", "the path's start": "Zr103 -1.82 -0.35 14.64; Zr112 -1.42 3.38 15.10; F131 -1.07 3.93 16.88; Si133 -3.06 1.60 19.60; H134 -3.04 0.61 20.70; Cl135 -2.00 0.65 18.05; C136 -4.80 1.96 19.07; H137 -4.83 2.71 18.28; H138 -5.33 1.07 18.72; H139 -5.35 2.36 19.93; C140 -2.12 3.13 20.03; H141 -2.60 3.64 20.87; H142 -1.09 2.90 20.31; H143 -2.09 3.82 19.19", "the saddle": "Zr103 -1.86 -0.34 14.62; Zr112 -1.42 3.35 15.25; F131 -0.85 4.42 16.94; Si133 -1.17 4.12 18.78; H134 -1.26 3.10 19.86; Cl135 -1.71 2.02 17.51; C136 -2.73 5.12 18.79; H137 -2.63 6.04 18.22; H138 -3.57 4.55 18.39; H139 -2.97 5.37 19.83; C140 0.42 4.99 19.16; H141 0.44 5.23 20.22; H142 1.28 4.34 18.96; H143 0.55 5.90 18.57", "the path's end": "Zr103 -1.87 -0.27 14.76; Zr112 -1.45 3.25 15.06; F131 -1.06 4.18 17.02; Si133 -1.27 4.65 18.63; H134 -1.62 3.36 19.27; Cl135 -1.55 1.25 16.88; C136 -2.68 5.83 18.63; H137 -2.42 6.78 18.15; H138 -3.56 5.42 18.14; H139 -2.95 6.05 19.67; C140 0.36 5.30 19.17; H141 0.31 5.56 20.23; H142 1.14 4.55 19.04; H143 0.63 6.19 18.60"}, "notes_on_the_results": {"doubts": ["By the surface after the step, Zr108–F126 parted too. The equation doesn't show that, and the energies include it.", "This path leaves the surface 0.80 eV above its lowest form, so its reaction energy, and any rise to its products, overstate what the exchange has to cost."]}, "run_times": ["search for a molecule's low forms with the learned potential OrbMol-v2, 2 runs (11 atoms): 16 s each on 8 vCPUs (AMD EPYC).", "search for the step's paths with the learned potential PET-MAD and D3(BJ) (143 atoms): 6,916 s on 16 vCPUs (AMD EPYC).", "r²SCAN+rVV10 relaxation, with the learned potential PET-MAD choosing the steps, 16 runs (132 to 143 atoms): 41 to 310 s each on 16 vCPUs (AMD EPYC, AMD EPYC 9755, Intel Xeon, Intel Xeon 6975P-C).", "r²SCAN+rVV10 single point, with a search for lower electronic states, 22 runs (132 to 143 atoms): 85 to 247 s each on 16 vCPUs (AMD EPYC, AMD EPYC 9755, Intel Xeon, Intel Xeon 6975P-C).", "r²SCAN+rVV10 relaxation of a molecule in the DFT code, with the learned potential PET-MAD choosing the steps, 3 runs (11 atoms): 23 to 41 s each on 8 vCPUs (AMD EPYC, Intel Xeon).", "r²SCAN+rVV10 single point of a molecule in the DFT code, with a search for lower electronic states, 5 runs (11 atoms): 29 to 41 s each on 8 vCPUs (AMD EPYC).", "r²SCAN+rVV10 search for saddles and their ends in the DFT code, with the learned potential PET-MAD choosing the steps (143 atoms): 5,988 s on 16 vCPUs (Intel Xeon).", "rev-vdW-DF2 single point of a molecule in the DFT code, with a search for lower electronic states, 4 runs (11 atoms): 20 to 28 s each on 8 vCPUs (AMD EPYC).", "RPBE single point of a molecule in the DFT code, with a search for lower electronic states, 4 runs (11 atoms): 12 to 17 s each on 8 vCPUs (AMD EPYC).", "HSE06-D3(BJ) single point of a molecule in the DFT code, with a search for lower electronic states, 4 runs (11 atoms): 26 to 35 s each on 8 vCPUs (AMD EPYC).", "ωB97M-V single point of a molecule in the DFT code, with a search for lower electronic states, 2 runs (11 atoms): 90 s each on 8 vCPUs (AMD EPYC).", "rev-vdW-DF2 single point, with a search for lower electronic states, 3 runs (132 atoms): 43 to 47 s each on 16 vCPUs (AMD EPYC).", "RPBE single point, with a search for lower electronic states, 3 runs (132 atoms): 34 to 40 s each on 16 vCPUs (AMD EPYC).", "HSE06-D3(BJ) single point, with a search for lower electronic states, 3 runs (132 atoms): 19 to 21 s each on one H200.", "ωB97M-V single point, with a search for lower electronic states, 3 runs (132 atoms): 42 to 47 s each on one H200.", "rev-vdW-DF2 single points on 4 structures in the DFT code, with a search for lower electronic states (143 atoms): 231 s on 16 vCPUs (AMD EPYC).", "RPBE single points on 4 structures in the DFT code, with a search for lower electronic states (143 atoms): 250 s on 16 vCPUs (AMD EPYC).", "HSE06-D3(BJ) single points on 4 structures in the DFT code, with a search for lower electronic states (143 atoms): 71 s on one H200.", "ωB97M-V single points on 4 structures in the DFT code, with a search for lower electronic states (143 atoms): 198 s on one H200.", "r²SCAN+rVV10 force constants by finite differences in the DFT code, 10 runs (132 to 143 atoms): 98 to 2,162 s each on 16 vCPUs (AMD EPYC, Intel Xeon).", "r²SCAN+rVV10 force constants by finite differences in the DFT code, 2 runs (11 atoms): 246 to 297 s each on 8 vCPUs (AMD EPYC).", "search for bound states with the learned potential PET-MAD and D3(BJ), 2 runs (143 atoms): 459 to 484 s each on 16 vCPUs (AMD EPYC, Intel Xeon).", "r²SCAN+rVV10 search for a saddle and its ends in the DFT code, with the learned potential PET-MAD choosing the steps (143 atoms): 1,543 s on 16 vCPUs (AMD EPYC 9755).", "rev-vdW-DF2 single points on 3 structures in the DFT code, with a search for lower electronic states (143 atoms): 233 s on 16 vCPUs (AMD EPYC).", "RPBE single points on 3 structures in the DFT code, with a search for lower electronic states (143 atoms): 98 s on 16 vCPUs (AMD EPYC).", "HSE06-D3(BJ) single points on 3 structures in the DFT code, with a search for lower electronic states (143 atoms): 66 s on one H100.", "ωB97M-V single points on 3 structures in the DFT code, with a search for lower electronic states (143 atoms): 147 s on one H100.", "search for low forms with the learned potential PET-MAD and D3(BJ) (132 atoms): 1,340 s on 16 vCPUs (Intel Xeon).", "r²SCAN+rVV10 relaxation of a molecule in the DFT code, with the learned potential OrbMol-v2 choosing the steps, 2 runs (11 atoms): 19 to 21 s each on 16 vCPUs (AMD EPYC).", "a run of the DFT code that needed more memory, 2 runs (11 atoms): 24 to 42 s each on 8 vCPUs (AMD EPYC).", "ωB97M-V single point of a molecule in the DFT code, with a search for lower electronic states (11 atoms): 19 s on one H100.", "ωB97M-V single point of a molecule in the DFT code, with a search for lower electronic states (11 atoms): 17 s on one H200."]}